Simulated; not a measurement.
{"formula": "CsCuCl2", "space_group": "R-3m", "property": "band gap", "method": {"name": "HSE06, without phonons or spin–orbit coupling, but for the values that name the coupling", "program": "dft"}, "notes": ["Coordinates of k are in the reciprocal axes of the conventional cell.", "The remaining notes are on the crystal's structure and ground state.", "r²SCAN binds monovalent Cu in halides too weakly against divalent Cu and the metal, by 0.3 to 0.5 eV for each Cu atom in our tests against measurement. So it makes the real CuCl, CuBr and CuI unstable, and halides with less Cu too stable."], "caution": "The crystal's structure or ground state is in some doubt; see the notes after the results.", "structure": {"cell": {"a": 5.43, "c": 21.145}, "sites": [["Cs", "3a", 0, 0, 0], ["Cu", "3b", 0, 0, 0.5], ["Cl", "6c", 0, 0, 0.4014]], "relaxed_in": "r²SCAN+rVV10", "starting_structure": "a calculated one from the Alexandria database"}, "values": {"band_gap_eV": 4.87, "gap_type": "indirect", "valence_top_at": "zone-boundary point k = (0, 0, 1.5)", "conduction_bottom_at": "Γ", "least_direct_gap_eV": 5.07, "least_direct_gap_at": "Γ", "band_gap_with_spin_orbit_eV": 4.8}, "ground_state": {"method": "r²SCAN+rVV10", "program": "dft", "energy_above_hull_meV_per_atom": 145, "band_gap_eV": 3.38, "magnetic_order": "none"}, "notes_on_the_results": {"notes": ["The gap with spin–orbit coupling is HSE06's, less the 0.07 eV that the coupling takes from the gap in r²SCAN on this structure.", "The remaining notes are on the crystal's structure and ground state.", "Another structure of this formula, one built by analogy with a form of CsAgCl₂, in space group Cmcm, lies 112 meV per atom below the crystal."], "on_the_method": {"known_error": "In our tests on ten ionic halides to which it gave 4 to 6 eV, HSE06 was 1.1 to 2.6 eV narrower than the measured band gap."}}, "run_times": {"this_property": ["HSE06 single point with band energies (4 atoms, 36 k-points, bands at 3 k-points): 15 s on 16 vCPUs (Intel Xeon).", "r²SCAN single point, 2 runs (4 atoms): 6 s (108 k-points) and 8 s (245 k-points) on 4 vCPUs (Intel Xeon).", "r²SCAN single point with band energies, 2 runs (4 atoms, 108 k-points): 7 s (bands at 17 k-points) and 10 s (bands at 51 k-points) on 4 vCPUs (Intel Xeon).", "r²SCAN+SOC single point with band energies (4 atoms, 108 k-points, with a search for the band edges over many further k-points): 9 s on 16 vCPUs (Intel Xeon).", "Together these used 8.5 vCPU-minutes.", "Of these, the runs added for a study of the band edges with spin–orbit coupling (methods run: r²SCAN, r²SCAN+SOC) used 4.5 vCPU-minutes.", "A calculation may also rest on runs that weren't added for it."]}}